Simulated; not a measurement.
{"formula": "NaNd3GeS7", "space_group": "P6_3", "property": "effective masses", "method": {"name": "r²SCAN without spin–orbit coupling or phonons, as the bare bands' conductivity masses, averaged over each edge's carriers at 300 K", "program": "Our DFT code and BoltzTraP2 26.3.1", "known_error": "We have no test with 4f electrons in the core, and in our tests against HSE06 with spin–orbit coupling, r²SCAN's mean masses were 8% off for the electrons of 12 semiconductors and 13% off for the holes of nine, which were mostly too light."}, "notes": ["A carrier's mass is the harmonic mean over directions.", "The distance to the next band is the least at one k-point, among the states within 0.1 eV of the edge.", "Real 4f levels, which are left out, can lie within the gap, and then take the place of a band edge.", "Coordinates of k are in the reciprocal axes of the conventional cell.", "The remaining notes are on the crystal's structure and ground state.", "Nd is calculated as trivalent, with its 4f electrons held in the core, so their moment and levels are left out. Its PAW file is pslibrary's, regenerated with an added f projector that was set by agreement with VASP.", "The gap in r²SCAN is usually too narrow, but the 4f levels that are left out, above all Pr's and Tb's, can really lie inside a wide gap, and make the real one narrower still."], "values": {"electron_mass_mₑ": 0.94, "electron_masses_by_direction_mₑ": {"in the ab plane": 1.3, "along c": 0.6}, "electron_density_of_states_mass_mₑ": 1.5, "effective_density_of_conduction_states_at_300_K_per_cm3": 4.6e+19, "conduction_bottom_at": "K", "distance_to_the_next_conduction_band_eV": 0.29, "hole_mass_mₑ": 1.7, "hole_masses_by_direction_mₑ": {"in the ab plane": 1.8, "along c": 1.5}, "hole_density_of_states_mass_mₑ": 2.6, "effective_density_of_valence_states_at_300_K_per_cm3": 1e+20, "valence_top_at": "near k = (0, 0, 0.05)", "distance_to_the_next_valence_band_eV": 0.0}, "structure": {"cell": {"a": 10.282, "c": 5.846}, "sites": [["Na", "2a", 0, 0, 0], ["Nd", "6c", 0.127, 0.3603, 0.2702], ["Ge", "2b", "1/3", "2/3", 0.8542], ["S", "2b", "1/3", "2/3", 0.4806], ["S", "6c", 0.0915, 0.2576, 0.7482], ["S", "6c", 0.1075, 0.5874, 0.0082]], "relaxed_in": "r²SCAN", "starting_structure": "a calculated one from the Materials Project"}, "ground_state": {"method": "r²SCAN", "program": "our DFT code", "energy_above_hull_meV_per_atom": 3, "magnetic_order_without_4f_moments": "none"}, "run_times": {"this_property": ["Our DFT code, r²SCAN single point with band energies, 6 runs (24 atoms, 36 k-points): from 12 s (bands at 16 k-points) to 84 s (bands at 320 k-points) on 16 vCPUs (AMD EPYC), summing to 4.5 min.", "BoltzTraP2, band interpolation and Boltzmann transport (24 atoms, 7 bands, 285 irreducible k-points): 10 s on 4 vCPUs (AMD EPYC).", "Together these used 73 vCPU-minutes."]}}